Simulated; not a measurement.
{"formula": "KSCN", "space_group": "Pbcm", "property": "band gap", "method": {"name": "HSE06, without phonons or spin–orbit coupling, but for the values that name the coupling", "program": "dft"}, "notes": ["HSE06's band edges were sought on its k-mesh, at points where the ground state's bands lie at or near their edges, and where its own levels pointed to a narrower gap. So a place that symmetry doesn't fix is usually taken from those bands, and is only rough.", "Coordinates of k are in the reciprocal axes of the conventional cell."], "structure": {"cell": {"a": 6.696, "b": 6.665, "c": 7.517}, "sites": [["K", "4c", 0.1967, 0.25, 0], ["C", "4d", 0.2313, 0.7102, 0.25], ["N", "4d", 0.1104, 0.5813, 0.25], ["S", "4d", 0.3975, 0.8887, 0.25]], "relaxed_in": "r²SCAN", "starting_structure": "a calculated one from the Materials Project"}, "values": {"band_gap_eV": 5.25, "gap_type": "indirect", "valence_top_at": "Γ", "conduction_bottom_at": "near k = (0.5, 0.47, 0)", "least_direct_gap_eV": 5.35, "least_direct_gap_at": "Γ", "band_gap_with_spin_orbit_eV": 5.25}, "ground_state": {"method": "r²SCAN", "program": "dft", "energy_above_hull_meV_per_atom": 34, "band_gap_eV": 4.51, "magnetic_order": "none"}, "notes_on_the_results": {"notes": ["Spin–orbit coupling doesn't change the gap in r²SCAN on this structure, and so is taken not to change HSE06's."], "on_the_method": {"known_error": "In our tests on crystals other than halides to which it gave 4 to 6 eV, HSE06 missed 14 measured band gaps by 0.4 eV on average, nearly always too narrow, and 28 edges of absorption by as much, either way."}}, "run_times": {"this_property": ["HSE06 single point with band energies (16 atoms, 3×3×3 k-mesh, bands at 10 k-points): 20 s on 16 vCPUs (AMD EPYC).", "r²SCAN+SOC single point with band energies (16 atoms, 36 k-points, with a search for the band edges over many further k-points): 15 s on 16 vCPUs (AMD EPYC).", "Together these used 9.3 vCPU-minutes.", "Of these, the runs added for a study of the band edges with spin–orbit coupling (methods run: r²SCAN+SOC) used 4.0 vCPU-minutes.", "A calculation may also rest on runs that weren't added for it."]}}